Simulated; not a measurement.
{"formula": "SrBi3", "space_group": "Immm", "property": "relaxed structure and formation energy", "method": {"name": "r²SCAN+rVV10", "program": "dft"}, "notes": ["A learned potential took the relaxation's first steps, and DFT finished it. No distortion of lower symmetry was looked for, except any that an order of spins or orbitals brings, so the crystal may be unstable against one.", "The values with spin–orbit coupling rest on a further run, with no atom moved. All the others leave it out.", "The hull is built from a list of measured and predicted phases of these elements, in the same method. Most of those were relaxed by a learned potential and then loosely by DFT, which in a few left the potential's cell as it was.", "Without spin–orbit coupling, which lowers free atoms of Tl, Pb, Bi and Po, the cohesive energy is too high.", "The states at the Fermi level are averaged over about 0.1 eV.", "A label such as Bi1 counts that element's sites, in the structure's order.", "The formation energy is relative to fcc Sr (ferromagnetic in r²SCAN+rVV10, unlike the real metal; the moments lower that metal by about 8 meV per Sr atom) and rhombohedral Bi."], "structure": {"cell": {"a": 4.31, "b": 5.348, "c": 11.203}, "sites": [["Sr", "2a", 0, 0, 0], ["Bi", "2c", 0.5, 0.5, 0], ["Bi", "4j", 0.5, 0, 0.2727]], "relaxed_in": "r²SCAN+rVV10", "before_relaxation": {"source": "a calculated one from the Alexandria database", "space_group": "Immm", "cell": {"a": 4.438, "b": 5.345, "c": 11.227}, "sites": [["Sr", "2a", 0, 0, 0], ["Bi", "2c", 0.5, 0.5, 0], ["Bi", "4j", 0.5, 0, 0.2697]]}}, "values": {"formation_energy_eV_per_atom": -0.468, "energy_above_hull_meV_per_atom": 76, "cohesive_energy_eV_per_atom": 2.86, "band_gap_eV": 0.0, "states_at_fermi_level_per_eV_per_atom": 0.49, "unenhanced_sommerfeld_coefficient_mJ_per_K2_per_mol_of_atoms": 1.16, "density_g_per_cm3": 9.19, "volume_Å3_per_atom": 32.28, "magnetic_order": "none", "formation_energy_with_spin_orbit_eV_per_atom": -0.474, "band_gap_with_spin_orbit_eV": 0.0, "states_at_fermi_level_with_spin_orbit_per_eV_per_atom": 0.63, "dimensions_of_bonding": 3, "is_polar": false, "nearest_neighbours_Å": {"Bi–Bi": 3.34, "Sr–Bi": 3.43}, "neighbours": {"Sr": "12 Bi (4 at 3.43, 4 at 3.69 and 4 at 3.74 Å) [distorted cuboctahedron]", "Bi1": "4 Bi at 3.34 Å and 4 Sr at 3.43 Å", "Bi2": "6 Bi (2 at 3.34 and 4 at 3.47 Å) and 4 Sr (2 at 3.69 and 2 at 3.74 Å)"}, "lowest_mixture_of_other_formulas": [{"formula": "SrBi2", "space_group": "P2_1/m", "share_of_atoms": 0.75, "formation_energy_eV_per_atom": -0.726, "structure_is_by_analogy": true}, {"formula": "Bi", "share_of_atoms": 0.25}], "energy_above_that_mixture_meV_per_atom": 76}, "measured": ["Measured on SrBi3 (Pm-3m): Sommerfeld coefficient 2.56 mJ/(K² mol of atoms) (from the heat capacity, on a single crystal).", "Measured on SrBi3 (Pm-3m): band gap 0 eV (a metal, no gap).", "Measured on Bi3Sr (L1_2, Pm-3m): band gap 0 eV (a metal, no gap)."], "notes_on_the_results": {"notes": ["Another structure of this formula, one from the Materials Project in space group Pm-3m, lies 41 meV per atom below the crystal. That structure has a formation energy of −0.509 eV per atom and 31.4 Å³ per atom, and is listed with 4 atoms in its primitive cell. On its own mesh of k-points, that structure's gap is zero in r²SCAN+rVV10. The Materials Project or the COD lists a sample in that space group.", "No moments survive from a start with parallel spins."], "on_the_method": {"known_error": "On compounds with a large volume per atom in our tests, it missed measured formation enthalpies by 0.06 eV per atom and volumes by 1.7% on average. Its competing phases and elements may have used any of our builds. Put on one zero, their energies agreed within 0.13 meV per atom in nine of ten, but about one magnetic run in fifty ended in another state."}}, "run_times": {"relaxation_and_ground_state": ["The learned potential PET-MAD, first guess at the structure, which DFT may not use (4 atoms): 13 s on 4 vCPUs (AMD EPYC).", "r²SCAN+rVV10 single point, 3 runs (4 atoms): from 7 s (240 k-points, light settings) to 18 s (72 k-points, spin-polarised) on 4 vCPUs (Intel Xeon), summing to 35 s.", "r²SCAN+rVV10 relaxation (4 atoms, 320 k-points, 8 steps): 42 s on 4 vCPUs (Intel Xeon).", "r²SCAN+rVV10 relaxation (4 atoms, 2,000 k-points, 7 steps): 31 s on 16 vCPUs (Intel Xeon).", "r²SCAN+rVV10 single point with band energies (4 atoms, 360 k-points, bands at 307 k-points): 18 s on 16 vCPUs (Intel Xeon).", "r²SCAN+rVV10 single point with density of states (4 atoms, 1,125 k-points): 16 s on 16 vCPUs (Intel Xeon).", "r²SCAN+rVV10+SOC single point with density of states (4 atoms, 1,125 k-points): 44 s on 16 vCPUs (Intel Xeon).", "Together these used 35 vCPU-minutes."]}}